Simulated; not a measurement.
{"material": "amorphous SiO₂/largely crystalline HfO₂ with an oxide layer of 75% V and 25% Ge", "family": "dipole layers between amorphous silica and largely crystalline hafnia", "design": {"dopant": "Ge", "codopant": "V", "share": 75}, "added_cations_1e14_per_cm2": {"Ge": 1.81, "V": 5.44}, "method": "Learned potentials made this structure. NEP89 quenched the two films, and PET-MAD relaxed them, and then, with every mass set to 25 u, melted the middle of the stack at 5000 K, held it at 3200 K for 4.5 ps, cooled it to 1400 K in 9 ps and then to 100 K, and relaxed it. r²SCAN at 500 eV (PAW, Γ point, dipole correction) then relaxed it for up to 12 steps, towards 0.12 eV/Å. Atoms tagged 0 stayed where the potentials put them, and those tagged 2 moved as one body. The undoped stacks' and crystalline oxides' values were calculated beforehand in the DFT code, with the same PAW files. A threshold shift is the vacuum step of a blank, which is the same stack with a layer of HfO₂, less this stack's.", "check_against_measurements": "This method missed its check: for six elements, differences between mean shifts were 0.32 V off, where 0.25 was allowed and predicting no change gives 0.44. That supports a large change's direction, and not its size. The other quantities are unchecked. No measured shift was compared for Ge. No measured shift was compared for V.", "limits": "There is no silicon channel, gate metal or fixed charge, and the layer was put at the interface by hand. The potentials have no explicit long-range electrostatics. PET-MAD's energies favour large dipoles more than r²SCAN's do, so it probably exaggerates differences between layers. The slab's free faces can set its gap. The melt's height is fixed by an assumed volume for each oxide, which the added thickness mostly repeats.", "note": "This is one small glass. Its step scatters from glass to glass by 0.6 to 1.2 V, depending on the layer, so only the mean of many is a prediction. A state's shares are as the DFT code divides it among the atoms, and another division would give other shares.", "zero_of_the_shifts": "The blank only adds HfO₂ to HfO₂, which should shift nothing, yet its vacuum step lies 0.26 ± 0.05 V from that of the stack with no layer, for an unknown cause. So the zero of these shifts is unsure by about that much, and those from the blank were mostly more negative than the measured ones.", "threshold_shift_of_all_cells_V": {"mean": -0.283, "standard_error": 0.065, "cells": 126, "mean_from_the_stack_with_no_layer": -0.012}, "r2SCAN": {"vacuum_step_hafnia_less_silica_eV": -1.383, "slab_gap_eV": 2.228, "highest_filled_state_shares": {"O": 0.95, "Si": 0.02, "Hf": 0.02, "Ge": 0.0, "V": 0.0}, "lowest_empty_state_shares": {"O": 0.26, "Si": 0.0, "Hf": 0.02, "Ge": 0.01, "V": 0.71}, "threshold_shift_V": 0.929, "largest_force_left_eV_per_angstrom": 0.115, "dopants": {"Ge": {"effective_coordination_number": 4.18, "oxygen_bond_angstrom": 1.782, "share_of_its_oxygens_on_Si": 0.22, "share_of_its_oxygens_on_Hf": 0.56}, "V": {"effective_coordination_number": 3.78, "oxygen_bond_angstrom": 1.726, "share_of_its_oxygens_on_Si": 0.17, "share_of_its_oxygens_on_Hf": 0.52}}, "Si_O_Si_bridges": 43, "oxygens_on_one_Si": 10, "O_O_bonds": 0}, "structure_from_the_learned_potentials": {"cell_angstrom": [10.5, 10.5, 30.0], "elements": "O O Si Si Si O O O Si O O Si O O Si O Si O Si Si O O O O O Si O Si O O O O Si O Si Si O O Si O O O O Si O O O O O O Si O O Si O O O O O O Si O Si O Si Si O O O Si Si O O O O O O O Hf O O Hf O Hf O Hf Hf O Hf O Hf Hf O O Hf O O O Hf O O O O O O Hf O O Hf O O Hf O O Hf O Hf O Hf O Hf Hf Hf O Hf O Hf O O O Hf O O O O O O O O O Hf O O Hf Ge O O V O O V O O O O Ge O O O O O V O V O V O O O O V", "tags": "111000111001100110111010000111100000001000100111101011110011111010111000221111211121221112211211222122211221112111112111122122111212121122111112111111111111111111111111111", "positions_angstrom": [[4.062, 9.485, 10.642], [9.546, 0.68, 10.722], [0.914, 6.643, 10.995], [5.177, 0.056, 6.936], [10.236, 8.836, 7.322], [8.065, 0.122, 8.636], [2.852, 3.812, 12.187], [8.998, 1.705, 14.572], [5.652, 6.52, 11.721], [1.141, 4.42, 7.716], [4.697, 5.555, 5.756], [1.404, 3.602, 11.495], [7.253, 6.8, 11.812], [2.021, 5.082, 5.351], [1.091, 3.98, 6.15], [2.142, 7.617, 11.518], [3.438, 8.597, 11.882], [6.965, 6.523, 6.899], [9.028, 10.005, 9.751], [4.856, 4.813, 9.545], [1.139, 6.449, 9.4], [5.476, 10.496, 8.499], [8.172, 6.732, 9.332], [4.266, 1.364, 6.537], [8.49, 2.088, 6.907], [3.159, 6.142, 5.882], [2.283, 10.496, 5.566], [4.888, 0.255, 10.008], [0.816, 5.103, 11.545], [1.588, 2.914, 10.012], [3.067, 9.503, 13.177], [9.384, 10.019, 6.526], [2.674, 8.983, 6.08], [4.204, 9.258, 6.657], [2.622, 1.268, 6.55], [8.585, 3.684, 6.563], [8.774, 4.814, 7.743], [2.877, 6.382, 7.469], [2.236, 1.452, 9.689], [6.706, 0.15, 6.33], [2.934, 7.616, 5.198], [1.292, 8.655, 6.911], [10.426, 0.056, 13.102], [8.154, 0.487, 7.057], [1.854, 2.555, 5.971], [8.172, 8.979, 10.661], [3.243, 4.782, 9.43], [4.403, 3.237, 14.044], [5.288, 6.243, 10.166], [9.471, 7.399, 7.13], [3.833, 4.551, 13.205], [7.084, 4.106, 5.972], [4.726, 7.696, 12.305], [0.256, 0.929, 11.765], [3.817, 1.47, 9.954], [4.533, 0.131, 15.057], [10.009, 3.853, 5.716], [5.543, 4.683, 8.119], [9.973, 10.23, 15.848], [9.93, 7.215, 11.314], [8.394, 7.384, 10.794], [1.55, 0.487, 10.838], [9.431, 0.117, 14.396], [2.164, 1.002, 8.109], [3.261, 9.614, 14.806], [2.068, 5.464, 8.532], [0.468, 2.487, 12.234], [5.398, 3.587, 10.474], [2.105, 10.359, 15.612], [8.352, 6.4, 7.762], [6.032, 5.204, 6.646], [10.206, 9.215, 8.903], [9.352, 3.192, 23.158], [1.847, 10.053, 22.539], [2.033, 1.533, 20.951], [9.882, 3.275, 19.158], [7.22, 0.181, 20.297], [4.997, 8.381, 17.706], [3.289, 8.453, 22.988], [7.439, 7.736, 19.472], [9.787, 1.492, 21.189], [0.952, 10.369, 17.184], [9.931, 8.537, 24.802], [5.714, 3.516, 21.565], [1.877, 1.458, 24.464], [3.058, 1.416, 22.801], [6.553, 9.463, 18.559], [4.91, 5.496, 22.003], [3.395, 5.029, 18.938], [4.106, 3.235, 22.954], [8.664, 1.274, 22.953], [0.59, 10.362, 20.87], [2.703, 10.266, 18.844], [6.788, 4.609, 23.698], [5.899, 10.454, 21.845], [5.242, 0.778, 18.26], [9.743, 6.887, 22.917], [7.19, 7.6, 24.729], [5.914, 6.473, 23.777], [8.141, 9.606, 14.193], [9.858, 10.028, 22.662], [1.482, 3.409, 22.664], [1.958, 8.504, 24.618], [6.796, 1.951, 22.401], [7.469, 2.837, 19.917], [0.604, 6.779, 24.378], [1.701, 6.668, 22.679], [4.68, 6.441, 19.528], [6.06, 7.053, 20.755], [1.185, 4.677, 17.26], [1.87, 4.884, 24.687], [3.607, 1.648, 19.296], [8.326, 1.825, 17.394], [2.133, 4.962, 20.806], [4.476, 6.521, 15.624], [10.441, 8.52, 20.361], [8.697, 5.096, 22.919], [7.892, 8.09, 16.775], [0.856, 3.283, 20.587], [9.808, 6.577, 16.662], [1.094, 6.828, 20.577], [3.001, 5.029, 22.978], [0.489, 3.241, 24.358], [0.611, 8.58, 17.742], [8.36, 8.396, 23.324], [9.873, 1.276, 24.646], [9.367, 7.95, 18.353], [7.167, 5.004, 20.902], [2.265, 6.821, 18.94], [7.357, 10.19, 23.322], [3.569, 8.403, 19.055], [9.894, 5.067, 24.699], [4.613, 3.56, 19.812], [5.374, 8.244, 22.54], [7.435, 6.894, 22.32], [9.77, 4.691, 21.177], [3.919, 6.62, 24.039], [4.285, 10.377, 23.226], [3.478, 2.067, 17.055], [5.231, 9.075, 20.212], [8.726, 1.261, 19.234], [0.578, 2.038, 16.71], [8.6, 9.852, 18.448], [0.665, 10.126, 24.252], [9.355, 2.355, 16.145], [6.097, 4.994, 15.101], [2.746, 8.189, 21.029], [2.006, 3.131, 16.643], [5.173, 5.176, 12.5], [0.222, 0.652, 19.042], [7.161, 8.91, 15.512], [2.202, 3.145, 18.965], [8.146, 4.983, 18.271], [9.354, 4.096, 16.118], [6.024, 7.832, 14.942], [5.088, 1.0, 16.478], [6.571, 10.244, 16.495], [3.361, 5.687, 14.217], [2.078, 3.419, 15.108], [6.09, 2.342, 15.883], [6.86, 2.955, 13.051], [6.02, 3.43, 14.544], [4.594, 1.35, 21.102], [9.984, 5.162, 17.416], [3.887, 5.253, 17.053], [6.576, 2.569, 11.293], [3.387, 8.132, 15.439], [7.938, 2.882, 10.588], [6.082, 0.87, 10.951], [10.203, 6.168, 19.122], [8.407, 4.285, 19.766]]}, "structure_after_r2SCAN": {"cell_angstrom": [10.5, 10.5, 30.0], "elements": "O O Si Si Si O O O Si O O Si O O Si O Si O Si Si O O O O O Si O Si O O O O Si O Si Si O O Si O O O O Si O O O O O O Si O O Si O O O O O O Si O Si O Si Si O O O Si Si O O O O O O O Hf O O Hf O Hf O Hf Hf O Hf O Hf Hf O O Hf O O O Hf O O O O O O Hf O O Hf O O Hf O O Hf O Hf O Hf O Hf Hf Hf O Hf O Hf O O O Hf O O O O O O O O O Hf O O Hf Ge O O V O O V O O O O Ge O O O O O V O V O V O O O O V", "tags": "111000111001100110111010000111100000001000100111101011110011111010111000221111211121221112211211222122211221112111112111122122111212121122111112111111111111111111111111111", "positions_angstrom": [[4.12, 9.412, 10.613], [9.577, 0.665, 10.733], [0.955, 6.563, 11.02], [5.177, 0.056, 6.936], [10.236, 8.836, 7.322], [8.065, 0.122, 8.636], [2.955, 3.702, 12.234], [9.207, 1.167, 14.486], [5.73, 6.439, 11.738], [1.141, 4.42, 7.716], [4.697, 5.555, 5.756], [1.503, 3.52, 11.548], [7.323, 6.747, 11.81], [2.021, 5.082, 5.351], [1.091, 3.98, 6.15], [2.207, 7.524, 11.496], [3.506, 8.496, 11.837], [6.965, 6.523, 6.899], [9.037, 10.002, 9.75], [4.863, 4.774, 9.548], [1.12, 6.402, 9.418], [5.476, 10.496, 8.499], [8.199, 6.728, 9.333], [4.266, 1.364, 6.537], [8.49, 2.088, 6.907], [3.159, 6.142, 5.882], [2.283, 10.496, 5.566], [4.915, 0.211, 10.012], [0.913, 5.028, 11.592], [1.651, 2.884, 10.042], [3.142, 9.387, 13.137], [9.384, 10.019, 6.526], [2.674, 8.983, 6.08], [4.204, 9.258, 6.657], [2.622, 1.268, 6.55], [8.585, 3.684, 6.563], [8.774, 4.814, 7.743], [2.877, 6.382, 7.469], [2.285, 1.432, 9.672], [6.706, 0.15, 6.33], [2.934, 7.616, 5.198], [1.292, 8.655, 6.911], [10.694, -0.242, 12.923], [8.154, 0.487, 7.057], [1.854, 2.555, 5.971], [8.225, 8.953, 10.675], [3.247, 4.781, 9.431], [4.735, 2.971, 13.867], [5.329, 6.177, 10.194], [9.471, 7.399, 7.13], [4.025, 4.344, 13.236], [7.084, 4.106, 5.972], [4.79, 7.614, 12.291], [0.36, 0.822, 11.708], [3.854, 1.429, 9.967], [4.908, -0.202, 14.852], [10.009, 3.853, 5.716], [5.543, 4.683, 8.119], [10.358, 9.64, 15.607], [9.973, 7.139, 11.34], [8.45, 7.356, 10.799], [1.603, 0.402, 10.737], [9.734, -0.37, 14.222], [2.164, 1.002, 8.109], [3.576, 9.345, 14.712], [2.068, 5.464, 8.532], [0.587, 2.355, 12.259], [5.408, 3.534, 10.467], [2.542, 10.095, 15.676], [8.352, 6.4, 7.762], [6.032, 5.204, 6.646], [10.206, 9.215, 8.903], [9.686, 2.546, 22.971], [2.18, 9.406, 22.352], [2.366, 0.889, 20.774], [10.193, 2.634, 18.987], [7.55, -0.48, 20.098], [5.313, 7.644, 17.461], [3.623, 7.806, 22.8], [7.768, 7.115, 19.273], [10.126, 0.854, 21.018], [1.216, 9.792, 17.062], [10.265, 7.89, 24.615], [6.055, 2.877, 21.39], [2.211, 0.811, 24.277], [3.392, 0.77, 22.614], [6.893, 8.806, 18.316], [5.253, 4.852, 21.838], [3.717, 4.406, 18.755], [4.44, 2.588, 22.766], [8.998, 0.627, 22.766], [0.935, 9.709, 20.694], [3.045, 9.65, 18.683], [7.122, 3.962, 23.511], [6.235, 9.82, 21.657], [5.603, 0.167, 18.053], [10.077, 6.24, 22.729], [7.524, 6.953, 24.542], [6.248, 5.826, 23.59], [8.494, 9.072, 13.974], [10.191, 9.381, 22.475], [1.816, 2.762, 22.477], [2.292, 7.858, 24.43], [7.119, 1.288, 22.221], [7.783, 2.204, 19.768], [0.937, 6.132, 24.19], [2.034, 6.022, 22.492], [4.945, 5.846, 19.433], [6.396, 6.424, 20.57], [1.566, 4.066, 17.08], [2.204, 4.237, 24.5], [3.964, 1.034, 19.11], [8.604, 1.218, 17.271], [2.429, 4.324, 20.615], [4.831, 6.246, 15.662], [10.761, 7.874, 20.174], [9.031, 4.45, 22.731], [8.184, 7.499, 16.622], [1.18, 2.62, 20.403], [10.164, 5.998, 16.461], [1.427, 6.191, 20.404], [3.334, 4.382, 22.791], [0.823, 2.594, 24.171], [0.947, 7.971, 17.562], [8.694, 7.749, 23.137], [10.207, 0.629, 24.458], [9.7, 7.337, 18.164], [7.484, 4.386, 20.694], [2.572, 6.203, 18.76], [7.69, 9.543, 23.134], [3.885, 7.769, 18.882], [10.227, 4.42, 24.512], [4.93, 2.939, 19.661], [5.708, 7.598, 22.353], [7.77, 6.25, 22.136], [10.078, 4.065, 20.977], [4.253, 5.973, 23.852], [4.619, 9.73, 23.038], [3.933, 1.628, 16.943], [5.562, 8.44, 19.979], [9.031, 0.632, 19.092], [0.831, 1.474, 16.586], [8.941, 9.242, 18.241], [0.999, 9.479, 24.064], [9.616, 1.812, 16.042], [6.387, 4.654, 15.052], [3.051, 7.573, 20.842], [2.322, 2.483, 16.488], [5.302, 5.095, 12.53], [0.54, 0.04, 18.896], [7.552, 8.372, 15.306], [2.51, 2.495, 18.786], [8.485, 4.374, 18.094], [9.671, 3.541, 15.977], [6.365, 7.391, 14.7], [5.493, 0.587, 16.297], [6.915, 9.678, 16.271], [3.579, 5.338, 14.382], [2.417, 2.771, 14.957], [6.48, 1.93, 15.68], [7.185, 2.869, 12.873], [6.34, 3.129, 14.415], [4.93, 0.704, 20.917], [10.369, 4.601, 17.236], [4.319, 4.816, 16.976], [6.673, 2.515, 11.162], [3.731, 7.848, 15.272], [7.929, 2.782, 10.262], [6.122, 0.82, 10.939], [10.548, 5.534, 18.91], [8.731, 3.653, 19.573]]}, "run_times": ["melt and quench of 2 cells with the learned potential PET-MAD, 64 runs (171 atoms): 2,425 to 5,981 s each on 4 vCPUs (AMD EPYC, Intel Xeon).", "r²SCAN relaxation, 128 runs (171 atoms): 120 to 1,253 s each on 16 vCPUs (AMD EPYC, Intel Xeon).", "HSE06 single point, 4 runs (171 atoms): 640 to 1,909 s each on 16 vCPUs (AMD EPYC, Intel Xeon)."]}